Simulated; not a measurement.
{"formula": "SrZnSbH", "space_group": "P4/nmm", "property": "optical response and colour of a metal", "method": {"name": "r²SCAN", "program": "dft", "known_error": "In our tests on 21 metals, its reflectance near 633 nm missed the measured one by 4 percentage points in the median, but by 19 to 28 in copper, TiN and AuAl₂, and in an earlier test by 38 in VN."}, "notes": ["The spectrum is that of independent particles, without local fields or spin–orbit coupling. The free electrons' damping isn't calculated, but taken as 0.1 eV. The transitions between bands are smeared by 0.1 eV, and their lifetimes, which would smooth peaks and dips, are left out.", "A reflectance is a flat surface's at normal incidence, and the colour is that of its mirror reflection in daylight. They and ε are means over polarisations. The film is free-standing and has that mean ε, and the sunlight is AM1.5G. The sphere is far smaller than the wavelength, and a value for a range is a mean over photon energy."], "caution": "Some of these results are doubtful; see the notes after them.", "values": {"unscreened_plasma_energy_of_free_electrons_eV": null, "polarisation_of_plasmon_and_onset": "none, as they are those of the mean ε", "lowest_plasmon_eV": null, "interband_onset_eV": 2.14, "reflectance_percent": {"450 nm": 49, "550 nm": 40, "633 nm": 35, "650 nm": 35}, "permittivity_at_633_nm": {"ε1": 15, "ε2": 0.18}, "interband_ε2": {"0.5 eV": 0.05, "0.75 eV": 0.03, "1 eV": 0.03, "1.25 eV": 0.03, "1.5 eV": 0.05, "2 eV": 0.27, "3 eV": 23, "5 eV": 8.8}, "colour_CIELAB": {"L*": 69, "a*": 1, "b*": -10, "C*": 10}, "sunlight_absorbed_by_an_opaque_piece_percent": 64, "daylight_through_a_10_nm_film_percent": 46, "width_of_hyperbolic_range_eV": 0.0, "absorption_of_a_small_sphere_in_water_um2_per_um3": {"400 to 700 nm": 2.8, "700 to 1350 nm": 0.03}, "mean_interband_ε2_from_800_to_2500_nm": 0.03}, "structure": {"origin_choice": 2, "cell": {"a": 4.331, "c": 9.157}, "sites": [["Sr", "2c", 0.25, 0.25, 0.3615], ["Zn", "2a", 0.75, 0.25, 0], ["Sb", "2c", 0.25, 0.25, 0.8173], ["H", "2b", 0.75, 0.25, 0.5]], "relaxed_in": "r²SCAN", "starting_structure": "a calculated one, made by putting other elements into a structure from the Materials Project or the Crystallography Open Database and relaxing it with the learned potential PET-OMat"}, "ground_state": {"method": "r²SCAN", "program": "dft", "energy_above_hull_meV_per_atom": 94, "magnetic_order": "none"}, "notes_on_the_results": {"notes": ["In this method it is a semimetal, whose few free carriers depend on how the Fermi level is smeared. Their plasma energy comes out about 0.2 eV (0.2 across c and 0.1 along c), which is too rough to count as a value, and the plasmon gets none either.", "Up to 8 eV, the mean ε₂ of the transitions between bands has local peaks of 24 at 3.0 eV and 21 at 3.9 eV. It first reaches 1 at 2.14 eV.", "At 633 nm, depending on the polarisation, it reflects 37% across c and 33% along c, a contrast of 4 points.", "The absorption of a small sphere of it in water has no strong, clear peak between 0.5 and 5 eV, but rises to 53 μm² per μm³ by 5 eV. The sphere's plasmon needs ε₁ near −3.5 and a small ε₂.", "From 3.93 eV to 4.13 eV, ε₁ is negative for one polarisation and positive for another. But to count as hyperbolic it has to be larger in size than ε₂ in both, and no such range is 0.05 eV wide. Within that stretch it comes nearest at 3.95 eV, where ε is 0.93 + 17i across c and −1.4 + 26i along c.", "The remaining notes are on the crystal's structure and ground state.", "The crystal lies 94 meV per atom above another structure of this formula, one from Alexandria in space group P3m1.", "The ground state's bands, in r²SCAN, touch or overlap only slightly, and that functional can close a real gap."]}, "run_times": {"this_property": ["r²SCAN single point with independent-particle optics (8 atoms, 384 k-points, 192-point k-mesh for the optics, 98 bands, k·p interpolation between the k-points): 1.9 min on 4 vCPUs (Intel Xeon)."]}}